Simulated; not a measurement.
{"formula": "MoGe2", "space_group": "I4/mmm", "property": "vacancy", "of": {"defect": "Mo vacancy", "charge": 0}, "method": {"name": "r²SCAN supercell, relaxed in a fixed cell", "program": "dft", "known_error": "In 25 pure metals the vacancy's energy was 0.3 eV from the measured one on average and up to 1.1 eV off; no alloy or metallic compound was checked, and of magnetic compounds only two oxides, whose O vacancies were 0.3 and 0.9 eV too high."}, "notes": ["It is in a supercell of 48 atoms that repeats every 9.4 Å.", "In the compound the chemical potential of Mo is at most its element's, and wherever it is lower, the vacancy costs less by as much.", "The remaining notes are on the crystal's structure and ground state.", "A real form can lie above another if it is made at high pressure or temperature. DFT can also misrank two forms, as r²SCAN puts rutile above anatase, and hcp Co above bcc."], "values": {"formation_energy_with_its_atom_put_in_its_element_eV": 2.25, "the_same_with_no_atom_moved_eV": 2.36, "element_as": "bcc Mo (space group Im-3m)", "change_of_net_moment_muB": 0.0}, "structure": {"cell": {"a": 3.319, "c": 8.192}, "sites": [["Mo", "2a", 0, 0, 0], ["Ge", "4e", 0, 0, 0.3384]], "relaxed_in": "r²SCAN", "starting_structure": "a calculated one from the Materials Project"}, "ground_state": {"method": "r²SCAN", "program": "dft", "energy_above_hull_meV_per_atom": 47, "magnetic_order": "none"}, "notes_on_the_results": {"notes": ["Relaxing moves the nearest atoms: 10 Ge by 0.04 Å inwards on average.", "A learned potential (PET-OMat) gave DFT its first guess, and found no other low minimum by pushing the atoms around this vacancy.", "The remaining notes are on the crystal's structure and ground state.", "The crystal lies 47 meV per atom above another structure of this formula, a measured one (COD 1528384) in space group Pnma."]}, "run_times": {"this_property": ["The learned potential PET-OMat, relaxations of a supercell with a vacancy (47 atoms, 1 defect position): 22 s on 16 vCPUs (AMD EPYC).", "r²SCAN relaxation in a fixed cell, 2 runs (3×3×3 k-mesh, 4 steps): 25 s (47 atoms) and 25 s (48 atoms) on 16 vCPUs (AMD EPYC).", "r²SCAN single point, 3 runs (47 atoms): from 26 s (3×3×3 k-mesh, spin-polarised) to 51 s (200 k-points) on 16 vCPUs (AMD EPYC), summing to 1.8 min.", "r²SCAN single point, 3 runs: from 7 s (3 atoms, 432 k-points) to 33 s (47 atoms, 3×3×3 k-mesh) on 4 vCPUs (AMD EPYC), summing to 51 s.", "Together these used 51 vCPU-minutes.", "Its runs, timed or not, include those on the perfect crystal, but not any shared ones behind its element's energy."]}}